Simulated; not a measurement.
{"formula": "Sc2SnN", "space_group": "R-3m", "property": "electric field gradients and quadrupole couplings", "method": {"name": "r²SCAN", "program": "dft", "known_error": "In our tests on 74 crystals, 83 quadrupole couplings of various elements lay typically 10% from the measured ones, and within 25% four times in five, though small ones can be far off."}, "notes": ["The gradients are for atoms at rest. Vzz is the tensor's principal value of largest size. A coupling is the size of eQVzz/h, for the isotope's tabulated quadrupole moment Q (Stone, IAEA, INDC(NDS)-0833, 2021).", "Spin–orbit coupling is left out, which can move the gradients at and beside Sn. In our tests it moved some heavy elements' by next to nothing, and Bi's in Bi₂Se₃ by over half."], "caution": "Some of these results are doubtful; see the notes after them.", "structure": {"cell": {"a": 3.299, "c": 21.624}, "sites": [["Sc", "6c", 0, 0, 0.2211], ["Sn", "3a", 0, 0, 0], ["N", "3b", 0, 0, 0.5]], "relaxed_in": "r²SCAN", "starting_structure": "a calculated one from the Alexandria database"}, "values": {"sites": {"Sc": {"Vzz_1e21_V_per_m2": 1.03, "asymmetry": 0.0, "Vzz_axis": "along c", "isotope": "45Sc", "quadrupole_coupling_size_MHz": 5.5, "highest_NQR_line_MHz": 1.18}, "Sn": {"Vzz_1e21_V_per_m2": -34.0, "asymmetry": 0.0}, "N": {"Vzz_1e21_V_per_m2": 0.16, "asymmetry": 0.0, "isotope": "14N", "quadrupole_coupling_size_MHz": 0.077, "highest_NQR_line_MHz": 0.058}}}, "ground_state": {"method": "r²SCAN", "program": "dft", "energy_above_hull_meV_per_atom": 48, "magnetic_order": "none"}, "notes_on_the_results": {"notes": ["At Sn and N, a coarser mesh of k-points may change the gradient by up to a quarter, or by 0.04 × 10²¹ V/m² where it is small.", "The remaining notes are on the crystal's structure and ground state.", "Another structure of this formula, one from OQMD in space group P6_3/mmc, lies 18 meV per atom below the crystal."]}, "run_times": {"this_property": ["r²SCAN single point with electric field gradients (4 atoms, 17,150 k-points): 19 s on 16 vCPUs (AMD EPYC).", "r²SCAN single point with electric field gradients (4 atoms, 6,250 k-points): 18 s on 4 vCPUs (AMD EPYC).", "Together these used 6.3 vCPU-minutes."]}}